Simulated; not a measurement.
{"film": "amorphous In–Ga–Zn oxide (In:Ga:Zn = 2:1:2)", "defect": "an oxygen vacancy", "method": "Plane-wave PAW DFT in VASP 6.6.1, with the potentials In_d, Ga_d_GW, Zn, O and H, at 450 eV, in a periodic amorphous cell of about 72 metal atoms, made self-consistent at the one k-point (¼, ¼, ¼). Each run begins with a rough one in PBEsol, which in a charged cell gives a BRMIX warning, as it starts from neutral atoms. Every run is a single point at a structure that r²SCAN relaxed in our DFT code, in a cell that a learned potential had quenched. A defect's structure is a minimum from a search about one site. It needn't be the lowest there, nor its charge the stable one. The cell has one defect for about 100 O, and a uniform background cancels any charge. Its O are matched to the perfect film's by the least movement, which also names any vacant site, and a distance from the defect is from the nearest of that site and its H. The O K edge is the absorption of X-rays by one O's 1s electron, in the dipole approximation, as the mean of three polarisations. The cell is made self-consistent, without spin, with a whole 1s electron or half of one taken from that O and from the cell, in the meta-GGA r²SCAN or LAK. With that density held, the empty levels are found at four special k-points. A line's energy is its level, plus the cost in total energy of the whole hole in the same functional, plus one constant for each method, which puts crystalline ZnO's highest peak at 537.6 eV, the median of seven published spectra, which span 1.1 eV. Lines are Gaussians, 1 eV wide at half height, and there are no vibrations or excitations of a second electron. Everything is for 528 to 548 eV. The edge is where the cross-section first reaches 0.25 Mb, the mean energy is weighted by it, and a peak is a maximum that stands out by 3% of the highest. An initial-state shift is the depth of r²SCAN's 1s level with no hole, less the mean in the perfect cell. For that, the levels of the half of the atoms that lie furthest from the defect are aligned with the perfect cell's. The O is the hydroxyl's, or at a vacancy the one within 4 Å whose level the vacancy changes most, up or down. It's compared with the O at the same site of the perfect film. A film's spectrum would be the mean over all its O. In, Ga and Zn count as bonded to O within 2.65, 2.35 and 2.5 Å, and to H within 2.45, 2.2 and 2.25, and H to O within 1.3.", "film's_making": "The film is modelled by 7 cubic, periodic and stoichiometric cells of 161 atoms, with no surface and no hydrogen of their own. A learned potential cooled each from a melt, at 10 K/ps from 1,900 to 700 K, at no pressure. 1 more of this film's cells was dropped for beginning to crystallise. r²SCAN relaxed the cells to zero pressure, though a cube keeps a shear stress of about 1 GPa, and aged them: it put a vacancy (neutral, and +2) or a proton at each O, or a hydride beside each metal atom, relaxed, undid that and relaxed again, and kept any form that was over 0.04 eV lower with no O–O or metal–metal bond. A wider search can still find lower ones. A sputtered or ALD film isn't made so, and its structure may differ.", "known_errors": "At three sites in r²SCAN with a whole hole, a 3×3×3 mesh in place of the four k-points changed the cross-section by 1% on average, and moved the edge and peaks by at most 0.1 eV, though a faint peak can come or go. No larger cell was tried, and no second code has repeated a spectrum.", "lab_check": "Six measured peaks of crystalline β-Ga₂O₃, In₂O₃ and Mg(OH)₂ were compared with our nearest ones. On the scale that we had fixed beforehand, from the highest peaks of ZnO and MgO, r²SCAN's with a whole hole were 1.0 eV off on average, or 30% of the peaks' spacing, which misses our bar of 15%. That matched different peaks of MgO, so after seeing the spectra we set the scale here on ZnO alone. On it the miss is 0.5 eV (15%) with a whole hole in either functional, which is no fresh test. Half a hole does as well on the oxides, but gives no separate first peak in the hydroxide. The heights weren't checked, and we found no measured spectrum of a film like these or of a defect.", "series": "O K edges: oxygen vacancies in amorphous In–Ga–Zn oxide (In:Ga:Zn = 2:1:2)", "cell": {"name": "cell 6, site 78", "atoms_with_no_defect": "In28 Ga14 Zn28 O91", "side_Å": 12.82, "film's_density_g/cm³": 6.03}, "charge": "0", "metals_about_the_vacant_site_in_the_perfect_film": "InZn3", "atoms_within_4_Å_of_the_defect_or_described_below,_by_their_numbers_in_this_cell,_xyz_in_Å": "the vacant site: 0.00 0.00 0.00; Zn 47: 0.58 1.28 -0.40; In 5: 0.48 -0.55 1.80; Zn 49: 1.13 -0.63 -1.92; O 138: -0.11 0.96 -2.21; Zn 68: -1.98 1.35 0.85; O 99: 2.47 0.73 -1.20; O 151: -1.30 0.92 2.56; O 157: 1.89 -2.14 -1.01; O 82: 1.11 3.09 0.01; O 84: -1.80 2.78 -0.36; O 121: -0.42 -2.51 2.18; Zn 63: 3.30 1.63 0.25; Zn 54: 3.23 -1.73 0.40; O 72: 2.29 -2.09 2.08; In 9: -1.86 2.34 -2.48; O 115: 2.69 2.09 1.99", "O": "atom 115", "is": "the most changed O within 4 Å", "neighbours_(and_how_many_O_each_metal_has)": "Ga at 1.89 Å (5 O), Zn at 1.90 Å (4 O), Zn at 1.91 Å (5 O)", "from_the_defect_Å": 3.95, "in_the_perfect_film": "Ga at 1.91 Å (5 O), Zn at 1.93 Å (4 O), Zn at 1.97 Å (5 O)", "moved_from_there_Å": 0.75, "initial-state_shift_in_r²SCAN_eV": -0.49, "of_which_the_change_from_the_perfect_film_eV": -0.5, "absorption_in_the_perfect_film": {"cross-section_in_Mb_at_every_0.5_eV_from_528_eV": {"r²SCAN, whole hole": "0.00 0.00 0.00 0.00 0.00 0.01 0.04 0.14 0.33 0.50 0.61 0.75 0.93 1.03 1.02 0.99 0.93 0.87 0.76 0.62 0.50 0.51 0.53 0.48 0.46 0.47 0.48 0.48 0.46 0.45 0.45 0.47 0.47 0.42 0.37 0.34 0.33 0.31 0.32 0.35 0.34", "r²SCAN, half a hole": "0.00 0.00 0.00 0.00 0.01 0.04 0.10 0.23 0.36 0.44 0.53 0.66 0.84 1.06 1.14 1.08 1.10 1.06 0.95 0.79 0.72 0.72 0.66 0.60 0.56 0.55 0.56 0.55 0.54 0.54 0.59 0.62 0.57 0.49 0.43 0.40 0.37 0.38 0.39 0.37 0.35", "LAK, whole hole": "0.00 0.00 0.00 0.00 0.00 0.01 0.05 0.16 0.36 0.51 0.61 0.77 0.95 1.00 0.97 0.93 0.91 0.84 0.72 0.58 0.49 0.50 0.51 0.46 0.44 0.45 0.45 0.45 0.44 0.44 0.44 0.45 0.46 0.42 0.37 0.34 0.32 0.30 0.32 0.34 0.33"}, "peaks_in_eV_(and_Mb)": {"r²SCAN, whole hole": "534.6 (1.03), 538.8 (0.54), 543.7 (0.48)", "r²SCAN, half a hole": "534.9 (1.15), 543.4 (0.62)", "LAK, whole hole": "534.4 (1.01), 538.8 (0.52)"}, "edge_eV": {"r²SCAN, whole hole": 531.8, "r²SCAN, half a hole": 531.56, "LAK, whole hole": 531.73}, "mean_energy_eV": {"r²SCAN, whole hole": 538.55, "r²SCAN, half a hole": 538.73, "LAK, whole hole": 538.5}}, "absorption_with_the_defect": {"cross-section_in_Mb_at_every_0.5_eV_from_528_eV": {"r²SCAN, whole hole": "0.00 0.00 0.00 0.00 0.00 0.02 0.06 0.13 0.28 0.48 0.53 0.56 0.77 0.93 0.88 0.88 0.97 0.90 0.69 0.57 0.60 0.68 0.67 0.57 0.50 0.51 0.57 0.57 0.53 0.52 0.52 0.50 0.45 0.42 0.41 0.40 0.38 0.38 0.39 0.39 0.37", "r²SCAN, half a hole": "0.00 0.00 0.00 0.01 0.03 0.06 0.10 0.19 0.34 0.46 0.46 0.54 0.73 0.89 0.88 0.93 1.05 1.01 0.79 0.70 0.76 0.82 0.80 0.71 0.64 0.66 0.69 0.65 0.63 0.66 0.66 0.62 0.57 0.51 0.47 0.45 0.47 0.48 0.46 0.43 0.40", "LAK, whole hole": "0.00 0.00 0.00 0.00 0.01 0.02 0.07 0.15 0.31 0.47 0.50 0.56 0.77 0.90 0.86 0.89 0.95 0.85 0.65 0.54 0.58 0.64 0.64 0.55 0.48 0.48 0.55 0.56 0.51 0.50 0.51 0.48 0.44 0.42 0.40 0.38 0.36 0.38 0.39 0.40 0.37"}, "peaks_in_eV_(and_Mb)": {"r²SCAN, whole hole": "534.6 (0.93), 536.0 (0.97), 538.7 (0.69), 541.2 (0.58)", "r²SCAN, half a hole": "536.1 (1.07), 538.6 (0.82), 541.0 (0.69), 542.7 (0.67), 546.4 (0.48)", "LAK, whole hole": "534.5 (0.90), 536.0 (0.95), 538.7 (0.65), 541.3 (0.56), 547.4 (0.40)"}, "edge_eV": {"r²SCAN, whole hole": 531.92, "r²SCAN, half a hole": 531.72, "LAK, whole hole": 531.85}, "mean_energy_eV": {"r²SCAN, whole hole": 538.96, "r²SCAN, half a hole": 539.19, "LAK, whole hole": 538.94}}, "change_from_the_perfect_film_eV": {"edge": {"r²SCAN, whole hole": 0.12, "r²SCAN, half a hole": 0.17, "LAK, whole hole": 0.11}, "mean energy": {"r²SCAN, whole hole": 0.42, "r²SCAN, half a hole": 0.46, "LAK, whole hole": 0.44}}, "run_times": ["r²SCAN ground state, with core levels and field gradients, in VASP, 2 runs (160 to 161 atoms): 481 to 1,058 s each on 16 vCPUs (Intel Xeon).", "r²SCAN single point with a core hole, and its absorption at that density, in VASP, 2 runs (160 to 161 atoms): 1,920 to 1,961 s each on 16 vCPUs (AMD EPYC, Intel Xeon).", "r²SCAN single point with half a core hole, and its absorption at that density, in VASP, 2 runs (160 to 161 atoms): 1,499 to 1,967 s each on 16 vCPUs (AMD EPYC).", "LAK single point with a core hole, and its absorption at that density, in VASP, 2 runs (160 to 161 atoms): 1,666 to 3,383 s each on 16 vCPUs (AMD EPYC).", "LAK ground state, with core levels and field gradients, in VASP, 2 runs (160 to 161 atoms): 685 to 859 s each on 16 vCPUs (Intel Xeon)."]}